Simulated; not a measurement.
{"formula": "Li6VO5Cl", "space_group": "F-43m", "property": "band gap", "method": {"name": "HSE06, without phonons or spin–orbit coupling, but for the values that name the coupling", "program": "dft"}, "values": {"band_gap_eV": 5.02, "gap_type": "indirect, but nearly direct", "valence_top_at": "W", "conduction_bottom_at": "X", "least_direct_gap_eV": 5.04, "least_direct_gap_at": "W", "band_gap_with_spin_orbit_eV": 5.01}, "structure": {"cell": {"a": 8.39}, "sites": [["Li", "24f", 0.2337, 0, 0], ["V", "4c", 0.25, 0.25, 0.25], ["O", "4a", 0, 0, 0], ["O", "16e", 0.3673, 0.3673, 0.3673], ["Cl", "4d", 0.75, 0.75, 0.75]], "relaxed_in": "r²SCAN", "starting_structure": "a calculated one from the Open Quantum Materials Database"}, "ground_state": {"method": "r²SCAN", "program": "dft", "energy_above_hull_meV_per_atom": 26, "band_gap_eV": 3.76, "magnetic_order": "none"}, "notes_on_the_results": {"notes": ["The gap with spin–orbit coupling is HSE06's, less the 0.01 eV that the coupling takes from the gap in r²SCAN on this structure."], "on_the_method": {"known_error": "In our tests on 35 oxides of early transition metals to which it gave over 4 eV, HSE06's gap was always wider than the measured one, mostly an edge of absorption, by 1.0 eV on average."}}, "run_times": {"this_property": ["HSE06 single point with band energies (13 atoms, 4×4×4 k-mesh, bands at 1 k-point): 12 s on 16 vCPUs (Intel Xeon).", "r²SCAN+SOC single point with band energies (13 atoms, 4×4×4 k-mesh, with a search for the band edges over many further k-points): 8 s on 16 vCPUs (Intel Xeon).", "Together these used 5.3 vCPU-minutes.", "Of these, the runs added for a study of the band edges with spin–orbit coupling (methods run: r²SCAN+SOC) used 2.1 vCPU-minutes.", "A calculation may also rest on runs that weren't added for it."]}}